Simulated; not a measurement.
{"stack_from_the_bottom_up": "NiSi(010) | 7 atomic planes of N-terminated rock-salt TaN(111) | NiSi(010)", "subject": "The electrical resistance and the adhesion of a thin crystalline layer between two conductors, as at the floor of a via in a chip's wiring.", "series": ["Conductors on both sides of 7 atomic planes of N-terminated rock-salt TaN(111) (what changes is the conductor, and with it the match of the lattices)", "Liners between two crystals of NiSi(010) (what changes is the liner, which is one sheet, a film of about 1 nm, or a few such films)"], "method": {"structure": "Plane-wave PAW r²SCAN in our DFT code, at 0 K, with a smooth cutoff centred on 510 eV and no spin–orbit coupling. The slab has 238 atoms and 85 Å², with vacuum beyond it and a dipole correction. Its crystals share one plane lattice, at which each bulk was relaxed along the normal. Each lead's outer planes keep that bulk's spacing, and the upper ones move as one block. The rest was relaxed with 10 k-points in the plane and 0.2 eV of Gaussian smearing, without spin.", "search": "The search had two stages. In the first, the learned potentials PET-MAD-XS and PET-MAD tried 810 relaxations and short anneals. Those varied each crystal's translation and twin, and the number of each lead's atoms at its face (by whole formula units), which come from or go to its bulk. They kept only unmixed forms whose crystals stayed near their sites beneath their outermost atoms, of which r²SCAN relaxed 6. But this face of TaN can rebuild, so in the second stage it relaxed 13 starts that were made by a fixed rule. Under a perfect face of the conductor, one Ta atom of the outer plane, or about a third, two thirds or all of them, were lifted 1.9 Å, through the N plane. In another start that N plane was slipped sideways. Each was done at both of the film's faces. One more Ta was lifted in the first stage's lowest form, and in the second's for as long as that gained. A face that then had several out was tried with one fewer and with none. A slip that ended low was tried with the first stage's other counts of atoms too. On the relaxations' k-points the second stage's lowest ended within 0.01 J/m² of the first's, and the lowest on finer k-points is given. Each of those starts had one translation and twin, so a lower form may well exist, and no barrier to rebuilding was calculated. The quoted tests of the search, the relaxed depth and the occupations don't cover a rebuilt form such as this one. The faces' cuts, their orientation and the repeat were chosen, and no deeper mixing or reaction was tried.", "resistance": "Landauer transmission at zero bias between two semi-infinite perfect crystals, from plane-wave PAW DFT in our DFT code, in r²SCAN, PBEsol and LAK (the meta-GGA of Lebeda, Aschebrock and Kümmel), all on one structure. The junction's potential comes from a slab of 382 atoms, with about 15 Å or more of each crystal, k-points that span 38 Å or more, a Gaussian smearing of 0.1 eV and no search for lower electronic states. Each crystal's potential comes from a bulk run of its own. The plane waves fade out smoothly around 510 eV in r²SCAN, 480 eV in PBEsol and 570 eV in LAK. The conductance per area, G, is averaged over the electrons' energies at 300 K, with the atoms at rest, and is summed over 56 inequivalent k-points in r²SCAN, on a fixed mesh of 18×6. With G₁ and G₂ the perfect crystals' ballistic conductances, the specific resistance is 1/G − (1/G₁ + 1/G₂)/2, a formula that takes the arriving electrons' directions to be randomised. 1 fΩ m² is 10⁻¹⁵ Ω m².", "adhesion": "The work of adhesion parts two materials. A bare lead is left with a perfect, pure face, for which any atoms come from or go to its bulk, and a film stays on its other side. The film's lower face was relaxed bare both from its form in the stack and with its outer three planes put back on their sites. They ended within 0.01 J/m², and the second is used. The film's upper face was relaxed bare both from its form in the stack and with its outer three planes put back on their sites. They ended within 0.01 J/m², and the second is used. Each half keeps the stack's plane lattice, and was shaken and relaxed by r²SCAN, with no search for reconstructions. The energies are single points with 22 k-points and 0.15 eV of smearing, extrapolated to none, each with a search for lower electronic states, which tries other magnetic orders in r²SCAN only. PBEsol and RPBE use r²SCAN's structures, scaled evenly to their own mean volume of the two leads."}, "checks_and_errors": {"resistance": "This method missed its lab check. On sharp joins of 27 pairs of elemental metals, the main method differed from the resistances measured in cold, mostly sputtered multilayers by a factor of 1.8 on average, with 16 too high, and several off by over threefold. A magnet counted by a quarter of the sum of its two spins' resistances. Without the 4 pairs that mix most in those samples the mean factor was 1.6. Where two pairs' measurements differ by over 75%, it ordered them rightly 83% of the time. Through a layer of h-BN it was many orders of magnitude under the one measurement, whose transferred sheet may not have been in clean contact. We found no usable measurement for a conducting liner, a residue or a compound's join. As a second code, SIESTA with TBtrans repeated 88 of our smaller junctions in PBEsol, on the same structures and by the same formula. Of those, 53 had a liner or residue, and 81 were drawn at random. It gave no result on 2 more. It hadn't finished 2 more. Our DFT code's whole resistance differed from SIESTA's by a median 1.9%, and by at most 17%.", "adhesion": "Works of adhesion missed our lab check, on 12 similar pairs, nearly all with Cu. Clean cells at 0 K differed from the measurements, most of which were made hot, by 99% of their size on average (10 too high).", "our_tests_of_these_stacks": "In 12 stacks, longer leads with refined k-points moved the resistance by under 4%, but by 9% through graphene. In eight, denser k-points moved the work by under 1%. Relaxing 4 Å more of each lead moved the work by up to 3%, and the resistance by up to 4% in six joins and by 5, 9 and 21% through three crystalline films. In 11 such stacks drawn at random, a search of twice the effort from another seed found a form over 0.01 J/m² lower once, by 0.08 J/m². The match matters more: Mo(001) | TiN(001) | Mo(001) had about three times the resistance and twice the adhesion with Mo[100] along TiN[110], atom for atom, as with their cube axes aligned, at 8:9 cells. ", "limits": "The film has no vacancies or grain boundaries, and its atoms are at rest, so it lacks a real film's own resistivity, and its resistance needn't rise with its thickness. A real liner is often amorphous, off its formula or oxidised. A small repeat has no widely spaced misfit dislocations, and fixes the crystals' orientation and strain. Against most of our conductors the main method rebuilds this face of TaN, which can raise the resistance severalfold or more, while PBEsol often prefers it whole. A real interface needn't reach its lowest form, so the values are only a rough guide to one."}, "layers_in_r²SCAN": {"lower NiSi": {"crystal": "MnP type", "axes_of_its_indices_A": [5.1, 3.3, 5.6], "surface_cells": 3, "principal_strains_in_the_plane_percent": [0.5, -1.1], "strain_along_the_normal_percent": 0.4}, "TaN": {"crystal": "rock salt", "surface_cells": 10, "principal_strains_in_the_plane_percent": [2.3, -0.9], "height_from_its_lowest_atom_to_its_highest_A": 7.77, "mean_and_largest_distance_of_an_atom_from_its_crystal's_site_A": [0.27, 1.11], "least_angle_between_its_closest_rows_of_metal_or_Si_atoms_and_those_of_the_crystal_below_deg": 7}, "upper NiSi": {"crystal": "MnP type", "axes_of_its_indices_A": [5.1, 3.3, 5.6], "surface_cells": 3, "principal_strains_in_the_plane_percent": [0.5, -1.1], "strain_along_the_normal_percent": 0.4, "least_angle_between_its_closest_rows_of_metal_or_Si_atoms_and_those_of_the_crystal_below_deg": 7}, "atoms_added_to_the_lower_and_the_upper_lead's_perfect_face": [0, 0]}, "resistance": {"by_method": {"r²SCAN": {"specific_resistance_fOhm_m2": 8.05, "conductance_per_fOhm_m2": 0.1014, "perfect_crystal's_ballistic_conductance_per_fOhm_m2": 0.551, "percent_of_channels_reflected": 81.6, "change_in_the_resistance_on_every_other_k_point_percent": 2.0}, "PBEsol": {"specific_resistance_fOhm_m2": 6.74, "conductance_per_fOhm_m2": 0.1175, "perfect_crystal's_ballistic_conductance_per_fOhm_m2": 0.564, "percent_of_channels_reflected": 79.2, "change_in_the_resistance_on_every_other_k_point_percent": 0.5}, "LAK": {"specific_resistance_fOhm_m2": 8.81, "conductance_per_fOhm_m2": 0.09396, "perfect_crystal's_ballistic_conductance_per_fOhm_m2": 0.547, "percent_of_channels_reflected": 82.8, "change_in_the_resistance_on_every_other_k_point_percent": 4.7}}, "range_across_methods_as_percent_of_their_mean": 26.4, "what_it_adds_to_a_via_of_10_by_10_nm_in_r²SCAN_ohm": 80.5}, "adhesion": {"lower NiSi | TaN": {"work_of_adhesion_J_m2": {"r²SCAN": 1.49, "PBEsol": 1.78, "RPBE": 0.88}, "work_functions_of_the_parted_faces_in_r²SCAN_eV": {"lower half": 4.86, "upper half": 5.27}}, "TaN | upper NiSi": {"work_of_adhesion_J_m2": {"r²SCAN": 1.48, "PBEsol": 1.8, "RPBE": 0.87}, "work_functions_of_the_parted_faces_in_r²SCAN_eV": {"lower half": 5.22, "upper half": 4.86}}}, "other_low_forms": [{"r²SCAN_energy_over_the_given_form_J_m2": 0.231, "PBEsol_single_point_energy_over_the_given_form_J_m2": 0.148, "RPBE_single_point_energy_over_the_given_form_J_m2": 0.183, "atoms_added_to_the_lower_and_the_upper_lead's_perfect_face": [0, -2], "r²SCAN_specific_resistance_fOhm_m2": 9.72, "notes": ["It's the lowest relaxed form whose crystals are whole, and rebuilt ones that aren't listed may lie under it."]}, {"r²SCAN_energy_over_the_given_form_J_m2": 0.239, "atoms_added_to_the_lower_and_the_upper_lead's_perfect_face": [-2, -2], "r²SCAN_specific_resistance_fOhm_m2": 8.32, "notes": ["Its crystals are whole."]}], "with_copper_for_comparison": {"Cu(111) | 7 atomic planes of N-terminated rock-salt TaN(111) | Cu(111)": {"specific_resistance_fOhm_m2": {"r²SCAN": 22.6, "PBEsol": 15.2, "LAK": 30.4}, "least_work_of_adhesion_J_m2": {"r²SCAN": 1.38, "PBEsol": 1.23, "RPBE": 0.7}, "notes": ["Its TaN's face is rebuilt, and its lowest whole form has 5.77 fΩ m² in r²SCAN.", "In r²SCAN a form that is only 0.026 J/m² higher has 0.23 times this resistance, so the value hangs on which of them forms.", "In r²SCAN its transmission changes by a factor of 1.6 within 0.1 eV of the Fermi level, so its resistance may be sensitive to the smearing and the functional."]}}, "bonds_and_charges_in_r²SCAN": {"lower NiSi | TaN": {"spacing_of_the_two_first_layers_A": 1.87, "their_ranges_of_heights_A": [0.8, 0.49], "pairs_of_the_two_materials": {"Si-N": {"shortest_A": 1.8, "within_2.18_A": {"per_nm2": 5.9, "mean_A": 1.81}}, "Si-Ta": {"shortest_A": 2.46, "within_3.07_A": {"per_nm2": 1.2, "mean_A": 2.46}}, "Ni-N": {"shortest_A": 1.95, "within_2.41_A": {"per_nm2": 5.9, "mean_A": 1.99}}, "Ni-Ta": {"shortest_A": 2.65, "within_3.3_A": {"per_nm2": 7.1, "mean_A": 2.99}}}, "atoms_at_the_interface": {"lower NiSi": {"Ni": {"atoms": 6, "mean_bader_charge_e": -0.26}, "Si": {"atoms": 6, "mean_bader_charge_e": 1.0}}, "TaN": {"N": {"atoms": 10, "mean_bader_charge_e": -1.73}, "Ta": {"atoms": 1, "mean_bader_charge_e": 2.14}}}}, "TaN | upper NiSi": {"spacing_of_the_two_first_layers_A": 1.87, "their_ranges_of_heights_A": [0.49, 0.8], "pairs_of_the_two_materials": {"N-Si": {"shortest_A": 1.8, "within_2.18_A": {"per_nm2": 5.9, "mean_A": 1.81}}, "N-Ni": {"shortest_A": 1.95, "within_2.41_A": {"per_nm2": 5.9, "mean_A": 1.99}}, "Ta-Si": {"shortest_A": 2.46, "within_3.07_A": {"per_nm2": 1.2, "mean_A": 2.46}}, "Ta-Ni": {"shortest_A": 2.65, "within_3.3_A": {"per_nm2": 7.1, "mean_A": 2.99}}}, "atoms_at_the_interface": {"TaN": {"Ta": {"atoms": 1, "mean_bader_charge_e": 2.14}, "N": {"atoms": 10, "mean_bader_charge_e": -1.73}}, "upper NiSi": {"Ni": {"atoms": 6, "mean_bader_charge_e": -0.26}, "Si": {"atoms": 6, "mean_bader_charge_e": 1.0}}}}, "the leads' deeper relaxed planes": {"lower NiSi": {"Ni": {"atoms": 18, "mean_bader_charge_e": -0.58}, "Si": {"atoms": 18, "mean_bader_charge_e": 0.58}}, "upper NiSi": {"Ni": {"atoms": 18, "mean_bader_charge_e": -0.58}, "Si": {"atoms": 18, "mean_bader_charge_e": 0.58}}}, "net_bader_charge_e_per_nm2": {"lower NiSi": 5.2, "TaN": -10.4, "upper NiSi": 5.2}}, "notes": ["At the TaN's face with the lower NiSi, 1 of the outer plane's 10 Ta atoms in a repeat lies 1.1 Å out from its site, beyond the outer N plane's mean height.", "At the TaN's face with the upper NiSi, 1 of the outer plane's 10 Ta atoms in a repeat lies 1.1 Å out from its site, beyond the outer N plane's mean height.", "The TaN is partly rebuilt, with its atoms 0.3 Å from its crystal's sites on average, and up to 1.1 Å.", "Its work is counted to the lower of two forms of the bare TaN, rebuilt or as cut, and so needn't be that of a quick cleavage. No cut within the TaN was tried, and one may be weaker.", "The TaN's first layer, whose spacing and charges are given, takes in any Ta that lies as far out as some of its N."], "structure": {"about": "The relaxed slab. Its first 36 atoms and its next 36 are perfect crystal, which the lower and the upper lead continue.", "cell_A": [[5.5084, 0.0, 0.0], [0.0, 15.4037, 0.0], [0.0, 0.0, 45.0]], "atoms_A": [["Si", 3.19, 5.237, 9.857], ["Si", 3.19, 0.103, 9.857], ["Si", 3.19, 10.372, 9.857], ["Si", 1.372, 2.67, 9.857], ["Si", 1.372, 12.939, 9.857], ["Si", 1.372, 7.805, 9.857], ["Ni", 5.377, 6.112, 9.857], ["Ni", 5.377, 0.978, 9.857], ["Ni", 5.377, 11.247, 9.857], ["Ni", 4.693, 3.545, 9.857], ["Ni", 4.693, 13.814, 9.857], ["Ni", 4.693, 8.68, 9.857], ["Si", 0.436, 4.501, 8.179], ["Si", 0.436, 14.771, 8.179], ["Si", 0.436, 9.636, 8.179], ["Si", 4.126, 1.934, 8.179], ["Si", 4.126, 12.203, 8.179], ["Si", 4.126, 7.069, 8.179], ["Ni", 2.623, 3.626, 8.179], ["Ni", 2.623, 13.896, 8.179], ["Ni", 2.623, 8.761, 8.179], ["Ni", 1.939, 1.059, 8.179], ["Ni", 1.939, 11.328, 8.179], ["Ni", 1.939, 6.194, 8.179], ["Si", 3.19, 5.237, 6.5], ["Si", 3.19, 0.103, 6.5], ["Si", 3.19, 10.372, 6.5], ["Si", 1.372, 2.67, 6.5], ["Si", 1.372, 12.939, 6.5], ["Si", 1.372, 7.805, 6.5], ["Ni", 5.377, 6.112, 6.5], ["Ni", 5.377, 0.978, 6.5], ["Ni", 5.377, 11.247, 6.5], ["Ni", 4.693, 3.545, 6.5], ["Ni", 4.693, 13.814, 6.5], ["Ni", 4.693, 8.68, 6.5], ["Ni", 1.914, 13.829, 34.101], ["Ni", 1.914, 8.694, 34.101], ["Ni", 1.914, 3.56, 34.101], ["Ni", 2.598, 0.992, 34.101], ["Ni", 2.598, 11.261, 34.101], ["Ni", 2.598, 6.127, 34.101], ["Si", 4.101, 14.704, 34.101], ["Si", 4.101, 9.569, 34.101], ["Si", 4.101, 4.435, 34.101], ["Si", 0.411, 1.867, 34.101], ["Si", 0.411, 12.137, 34.101], ["Si", 0.411, 7.002, 34.101], ["Ni", 4.668, 0.911, 35.779], ["Ni", 4.668, 11.18, 35.779], ["Ni", 4.668, 6.046, 35.779], ["Ni", 5.352, 3.478, 35.779], ["Ni", 5.352, 13.748, 35.779], ["Ni", 5.352, 8.613, 35.779], ["Si", 1.346, 0.036, 35.779], ["Si", 1.346, 10.305, 35.779], ["Si", 1.346, 5.171, 35.779], ["Si", 3.165, 2.603, 35.779], ["Si", 3.165, 12.873, 35.779], ["Si", 3.165, 7.738, 35.779], ["Ni", 1.914, 13.829, 37.458], ["Ni", 1.914, 8.694, 37.458], ["Ni", 1.914, 3.56, 37.458], ["Ni", 2.598, 0.992, 37.458], ["Ni", 2.598, 11.261, 37.458], ["Ni", 2.598, 6.127, 37.458], ["Si", 4.101, 14.704, 37.458], ["Si", 4.101, 9.569, 37.458], ["Si", 4.101, 4.435, 37.458], ["Si", 0.411, 1.867, 37.458], ["Si", 0.411, 12.137, 37.458], ["Si", 0.411, 7.002, 37.458], ["N", 4.936, 2.59, 18.332], ["N", 2.388, 0.713, 18.092], ["N", 5.056, 14.802, 18.394], ["N", 2.066, 13.191, 18.24], ["N", 5.057, 11.673, 18.535], ["N", 2.425, 10.216, 18.373], ["N", 5.06, 8.705, 18.578], ["N", 2.069, 7.271, 18.301], ["N", 5.078, 5.649, 18.555], ["N", 2.32, 4.421, 18.207], ["Ta", 4.103, 3.996, 19.586], ["Ta", 1.387, 2.541, 18.36], ["Ta", 4.074, 1.094, 19.497], ["Ta", 1.294, 14.82, 19.492], ["Ta", 3.958, 13.27, 18.997], ["Ta", 1.316, 11.602, 19.553], ["Ta", 4.16, 10.223, 19.732], ["Ta", 1.344, 8.857, 19.585], ["Ta", 3.941, 7.182, 19.063], ["Ta", 1.271, 5.619, 19.569], ["N", 2.563, 2.571, 20.089], ["N", 0.399, 0.951, 20.673], ["N", 3.23, 14.717, 20.567], ["N", 0.42, 13.305, 20.722], ["N", 3.223, 11.971, 20.637], ["N", 0.393, 10.114, 21.019], ["N", 3.25, 8.509, 20.708], ["N", 0.486, 7.174, 20.877], ["N", 3.216, 5.734, 20.668], ["N", 0.375, 4.177, 20.828], ["Ta", 2.393, 3.951, 21.821], ["Ta", 4.953, 2.501, 21.835], ["Ta", 2.359, 1.137, 21.728], ["Ta", 4.915, 14.805, 21.993], ["Ta", 2.299, 13.302, 22.006], ["Ta", 4.992, 11.774, 21.952], ["Ta", 2.375, 10.271, 21.965], ["Ta", 4.932, 8.535, 22.23], ["Ta", 2.337, 7.172, 22.123], ["Ta", 4.897, 5.722, 22.137], ["N", 1.296, 2.498, 23.081], ["N", 4.041, 1.163, 23.25], ["N", 1.39, 14.962, 22.939], ["N", 4.069, 13.105, 23.321], ["N", 1.363, 11.771, 23.236], ["N", 4.061, 10.359, 23.391], ["N", 1.384, 8.721, 23.285], ["N", 4.728, 7.102, 23.869], ["N", 1.408, 5.495, 23.13], ["N", 4.075, 3.938, 23.29], ["Ta", 0.512, 4.053, 24.389], ["Ta", 3.35, 2.49, 24.895], ["Ta", 0.439, 0.815, 24.372], ["Ta", 3.131, 14.853, 24.226], ["Ta", 0.466, 13.474, 24.405], ["Ta", 3.333, 11.806, 24.96], ["Ta", 0.488, 10.256, 24.466], ["Ta", 3.217, 8.579, 24.461], ["Ta", 0.396, 7.131, 25.598], ["Ta", 3.188, 5.677, 24.372], ["N", 5.222, 2.401, 25.657], ["N", 2.231, 0.967, 25.38], ["N", 4.866, 14.86, 25.585], ["N", 2.234, 13.403, 25.423], ["N", 5.224, 11.885, 25.718], ["N", 2.234, 10.274, 25.563], ["N", 4.903, 8.959, 25.866], ["N", 2.355, 7.082, 25.626], ["N", 4.97, 5.251, 25.751], ["N", 2.213, 4.023, 25.403], ["Ni", 2.045, 13.757, 27.337], ["Ni", 1.99, 8.701, 27.795], ["Ni", 2.222, 3.721, 27.325], ["Ni", 2.511, 1.101, 27.303], ["Ni", 2.561, 11.094, 27.391], ["Ni", 2.526, 6.272, 27.543], ["Si", 4.186, 14.849, 27.25], ["Si", 4.201, 9.412, 27.496], ["Si", 4.308, 4.831, 27.387], ["Si", 0.409, 2.166, 27.313], ["Si", 0.403, 12.094, 27.368], ["Si", 0.446, 7.045, 28.054], ["Ni", 4.704, 0.968, 28.894], ["Ni", 4.655, 11.155, 29.038], ["Ni", 4.61, 5.978, 29.387], ["Ni", 5.337, 3.533, 29.007], ["Ni", 5.367, 13.743, 28.899], ["Ni", 5.378, 8.701, 29.358], ["Si", 1.371, 0.016, 28.885], ["Si", 1.332, 10.384, 29.126], ["Si", 1.468, 5.062, 29.096], ["Si", 3.154, 2.601, 28.988], ["Si", 3.191, 12.828, 28.954], ["Si", 3.244, 7.714, 29.255], ["Ni", 1.943, 13.857, 30.664], ["Ni", 1.925, 8.749, 30.854], ["Ni", 1.901, 3.505, 30.781], ["Ni", 2.589, 0.979, 30.666], ["Ni", 2.578, 11.348, 30.785], ["Ni", 2.607, 6.066, 30.892], ["Si", 4.145, 14.724, 30.62], ["Si", 4.034, 9.656, 30.847], ["Si", 4.072, 4.298, 30.8], ["Si", 0.385, 1.835, 30.663], ["Si", 0.38, 12.2, 30.703], ["Si", 0.507, 6.987, 30.868], ["Ni", 4.689, 0.876, 32.392], ["Ni", 4.657, 11.238, 32.438], ["Ni", 4.671, 6.013, 32.426], ["Ni", 5.345, 3.413, 32.452], ["Ni", 5.344, 13.768, 32.391], ["Ni", 5.36, 8.639, 32.427], ["Si", 1.372, 0.032, 32.383], ["Si", 1.323, 10.364, 32.443], ["Si", 1.315, 5.114, 32.473], ["Si", 3.161, 2.542, 32.43], ["Si", 3.153, 12.939, 32.404], ["Si", 3.195, 7.743, 32.461], ["Ni", 5.246, 11.319, 16.621], ["Ni", 5.301, 0.971, 16.163], ["Ni", 5.069, 5.951, 16.633], ["Ni", 4.779, 8.571, 16.655], ["Ni", 4.73, 13.981, 16.566], ["Ni", 4.764, 3.4, 16.415], ["Si", 3.105, 10.227, 16.708], ["Si", 3.09, 0.26, 16.462], ["Si", 2.983, 4.841, 16.571], ["Si", 1.373, 7.506, 16.645], ["Si", 1.379, 12.982, 16.59], ["Si", 1.336, 2.627, 15.904], ["Ni", 2.586, 8.704, 15.064], ["Ni", 2.636, 13.921, 14.92], ["Ni", 2.681, 3.694, 14.571], ["Ni", 1.954, 6.139, 14.951], ["Ni", 1.923, 11.333, 15.059], ["Ni", 1.912, 0.971, 14.6], ["Si", 0.412, 9.656, 15.073], ["Si", 0.45, 14.692, 14.832], ["Si", 0.315, 4.61, 14.862], ["Si", 4.137, 7.072, 14.97], ["Si", 4.1, 12.248, 15.004], ["Si", 4.047, 1.958, 14.703], ["Ni", 5.348, 11.219, 13.294], ["Ni", 5.366, 0.923, 13.104], ["Ni", 5.39, 6.167, 13.177], ["Ni", 4.701, 8.694, 13.292], ["Ni", 4.713, 13.728, 13.173], ["Ni", 4.684, 3.606, 13.066], ["Si", 3.146, 10.352, 13.338], ["Si", 3.257, 0.016, 13.111], ["Si", 3.219, 5.374, 13.158], ["Si", 1.397, 7.837, 13.295], ["Si", 1.402, 12.875, 13.255], ["Si", 1.275, 2.685, 13.09], ["Ni", 2.602, 8.796, 11.566], ["Ni", 2.634, 13.838, 11.52], ["Ni", 2.62, 3.659, 11.532], ["Ni", 1.946, 6.259, 11.506], ["Ni", 1.947, 11.307, 11.567], ["Ni", 1.931, 1.033, 11.531], ["Si", 0.41, 9.64, 11.575], ["Si", 0.46, 14.712, 11.515], ["Si", 0.467, 4.558, 11.485], ["Si", 4.129, 7.131, 11.528], ["Si", 4.138, 12.137, 11.554], ["Si", 4.096, 1.929, 11.497]]}, "run_times": ["r²SCAN relaxation of a bulk crystal, in our DFT code, 2 runs (2 to 8 atoms): 6 to 35 s each on 8 vCPUs (AMD EPYC).", "r²SCAN relaxation of the bulk crystals on their common plane lattice, in our DFT code (2 atoms): 106 s on 16 vCPUs (AMD EPYC).", "search for the stack's forms with the learned potentials PET-MAD-XS and PET-MAD, 2 runs (234 atoms): 2,003 to 7,489 s each on 16 vCPUs (AMD EPYC, Intel Xeon).", "r²SCAN relaxation of the stack, in our DFT code, 6 runs (232 to 238 atoms): 72 to 87 s each on one H200.", "r²SCAN single point of a strained bulk crystal, in our DFT code (8 atoms): 67 s on 16 vCPUs (AMD EPYC).", "r²SCAN relaxation of the stack, in our DFT code, which ended unfinished, 2 runs (238 atoms): 318 to 425 s each on one H100.", "r²SCAN relaxation of the stack, in our DFT code, 13 runs (236 to 238 atoms): 35 to 274 s each on one H100.", "r²SCAN single point, in our DFT code, 2 runs (84 to 238 atoms): 50 to 148 s each on one H200.", "r²SCAN single point, in our DFT code, 4 runs (154 to 236 atoms): 98 to 162 s each on one H100.", "r²SCAN relaxation of one of the parted halves, in our DFT code, 4 runs (84 to 154 atoms): 16 to 41 s each on one H100.", "r²SCAN single point, in our DFT code (84 atoms): 2,960 s on 16 vCPUs (Intel Xeon).", "PBEsol relaxation of a bulk crystal, in our DFT code (8 atoms): 32 s on 16 vCPUs (AMD EPYC).", "PBEsol single point, in our DFT code (84 atoms): 892 s on 16 vCPUs (Intel Xeon).", "RPBE relaxation of a bulk crystal, in our DFT code (8 atoms): 27 s on 16 vCPUs (AMD EPYC).", "RPBE single point, in our DFT code (84 atoms): 1,665 s on 16 vCPUs (Intel Xeon).", "PBEsol single point, in our DFT code, 3 runs (154 to 236 atoms): 54 to 81 s each on one H100.", "RPBE single point, in our DFT code, 3 runs (154 to 236 atoms): 52 to 81 s each on one H100.", "PBEsol single point, in our DFT code, 2 runs (84 to 238 atoms): 21 to 86 s each on one H200.", "RPBE single point, in our DFT code, 2 runs (84 to 238 atoms): 25 to 86 s each on one H200.", "r²SCAN relaxation of one of the parted halves, in our DFT code, 2 runs (84 to 154 atoms): 16 to 37 s each on one H200.", "r²SCAN transmission in our DFT code (382 atoms): 209 s on one H200.", "PBEsol transmission in our DFT code (382 atoms): 141 s on one H200.", "LAK transmission in our DFT code (382 atoms): 274 s on one H200.", "r²SCAN transmission in our DFT code, 2 runs (378 to 380 atoms): 203 to 266 s each on one H100.", "PBEsol single point of a strained bulk crystal, in our DFT code (8 atoms): 49 s on 16 vCPUs (AMD EPYC).", "RPBE single point of a strained bulk crystal, in our DFT code (8 atoms): 42 s on 16 vCPUs (AMD EPYC)."]}